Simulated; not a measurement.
{"formula": "MgAl", "space_group": "P4/mmm", "property": "orbital make-up of the electronic states", "method": {"name": "r²SCAN, with Löwdin's projections of the states", "program": "our DFT code", "known_error": "In our tests on 61 crystals, our DFT code and VASP agreed within 0.05 eV on a centre and 1 point on a share nine times in ten, but another choice of orbitals often changes a share by 10 to 60% of itself, and typically moves a centre by 0.1 eV, or by 0.3 for an early metal's d and 0.7 for a metal's p."}, "notes": ["Our DFT code projects the states on free atoms' orbitals, made orthogonal by Löwdin's method, and our own script averages over energy, so counts and shares are approximate.", "A shell's centre is the mean energy of the middle 80% of its filled states, over all its element's atoms, and its marks are the means around their 10% and 90% points. Its count includes its share of the bonds, so a formally empty shell has one too.", "Energies are from the Fermi level, and states are counted down to −17 eV. A shell may have gaps between its marks, so its centre is a mean and needn't be a level. Weight in a distant band can pull a mark far out, and the centre too.", "Densities of states are of both spins, and are converged to about 5%, except beside narrow peaks and in dips. Those at the Fermi level are averaged over about 0.1 eV, so beside a steep edge they take in its tail."], "caution": "Some of these results are doubtful; see the notes after them.", "structure": {"cell": {"a": 2.979, "c": 4.249}, "sites": [["Mg", "1a", 0, 0, 0], ["Al", "1d", 0.5, 0.5, 0.5]], "relaxed_in": "r²SCAN", "starting_structure": "a calculated one from the Materials Project"}, "values": {"filled_shells": {"Al 3p": {"electrons_per_atom": 2.8, "centre_eV": -3.12, "lower_mark_eV": -6.7, "upper_mark_eV": -0.6}}, "states_at_the_fermi_level_per_eV_per_atom": 0.37, "mean_states_per_eV_per_atom_in_ranges_from_the_fermi_level": {"−1.5 to 0 eV": 0.36, "−0.3 to 0 eV": 0.37, "0 to 0.3 eV": 0.4, "0 to 1.5 eV": 0.37}, "shares_at_the_fermi_level_percent": {"Al 3p": 58, "the rest": 42}, "states_at_the_fermi_level_per_eV_per_atom_of_its_element": {"Al 3p": 0.43}}, "ground_state": {"method": "r²SCAN", "program": "our DFT code", "energy_above_hull_meV_per_atom": 24, "magnetic_order": "none"}, "notes_on_the_results": {"notes": ["Within 1.5 eV of the Fermi level the density of states, per eV and atom and averaged over about 0.1 eV, is highest (0.44) at the upper end of that range. Within 1.5 eV of the Fermi level it is lowest (0.31) at +1.00 eV.", "The rest of the states lies in shells that aren't named, such as most elements' outer s, or in no orbital, as between the atoms. At the Fermi level it is so large that the named shells are a poor description. Most metals' empty p shells aren't projected on, so their neighbours' counts and shares take in part of that weight.", "The remaining notes are on the crystal's structure and ground state.", "Only estimates put some other structures of this formula higher, so one may still be lower. They rest on stored DFT results in VASP's r²SCAN, shifted by a fit to the scale of our DFT code's r²SCAN. Only the shift depends on structures that a learned potential relaxed."]}, "run_times": {"this_property": ["Our DFT code, r²SCAN single point with density of states (2 atoms, 1,296 k-points, 7,744-point k-mesh for the density of states): 8 s on 4 vCPUs (AMD EPYC)."]}}